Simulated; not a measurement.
{"formula": "Au5GaSn", "space_group": "P4/mmm", "property": "plasma frequency and Fermi velocity", "method": {"name": "r²SCAN", "program": "Our DFT code and BoltzTraP2 26.3.1", "known_error": "In our tests on 28 metals, its plasma frequencies missed the measured ones by 13% in the median and were mostly too high, most of all in the magnets Fe and FeSn, at 1.7 and 2.6 times the measured."}, "notes": ["BoltzTraP2 interpolated the bands from 942 irreducible k-points. The sums over the Fermi surface are at 300 K, without spin–orbit coupling. The plasma frequency is Drude's, unscreened. All electrons are taken to have one mean free path λ, which isn't calculated. Correlations that make electrons heavier are left out."], "values": {"plasma_frequency_eV": 7.01, "rms_fermi_velocity_1e5_m_per_s": 10.3, "resistivity_times_mean_free_path_1e-16_ohm_m2": 10.7, "lowest_plasma_frequency_eV": 6.81, "highest_plasma_frequency_eV": 7.12, "resistivity_times_mean_free_path_along_best_axis_1e-16_ohm_m2": 10.5, "resistivity_times_mean_free_path_along_worst_axis_1e-16_ohm_m2": 11.1}, "structure": {"cell": {"a": 4.218, "c": 7.496}, "sites": [["Au", "1a", 0, 0, 0], ["Au", "4i", 0, 0.5, 0.291], ["Ga", "1d", 0.5, 0.5, 0.5], ["Sn", "1c", 0.5, 0.5, 0]], "relaxed_in": "r²SCAN", "starting_structure": "a calculated one from the Alexandria database"}, "ground_state": {"method": "r²SCAN", "program": "our DFT code", "energy_above_hull_meV_per_atom": 91, "magnetic_order": "none"}, "repeats": [{"of": "a sum over the Fermi surface", "report": ["Fermi surface at 300 K, on the structure that our DFT code relaxed, by BoltzTraP2 on VASP's bands in r²SCAN without spin–orbit coupling.", "The plasma frequency is 6.92 eV in the ab plane and 6.76 along c, with a root mean square of 6.87. The root-mean-square velocity is 10.1 × 10⁵ m/s. On its own k-mesh and at 300 K, this sum has 0.33 states per eV and atom at the Fermi level.", "With one mean free path for all electrons, the resistivity times that path is 11.0 × 10⁻¹⁶ Ω m² in the ab plane and 11.3 along c, with a harmonic mean of 11.1.", "Each run chooses its own uniform k-mesh, which here has 4,096 points, so part of any difference from another run may be the mesh's."], "run_times": {"this_calculation": ["BoltzTraP2, band interpolation and Boltzmann transport, 3 runs (7 atoms, 5 bands): from 13 s (65 irreducible k-points) to 17 s (147 irreducible k-points) on 4 vCPUs (AMD EPYC), summing to 44 s."]}}], "notes_on_the_results": {"notes": ["The plasma frequency is 7.12 eV in the ab plane and 6.81 along c, with a root mean square of 7.01. On their own k-mesh, these sums have 0.34 states per eV and atom at the Fermi level.", "The resistivity times λ is 10.5 × 10⁻¹⁶ Ω m² in the ab plane and 11.1 along c, with a harmonic mean of 10.7."]}, "run_times": {"this_property": ["Our DFT code, r²SCAN single point with band energies, 2 runs (7 atoms, 384 k-points): 21 s (bands at 65 k-points) and 21 s (bands at 147 k-points) on 4 vCPUs (Intel Xeon).", "Our DFT code, r²SCAN single point with band energies, 5 runs (7 atoms, 384 k-points): from 11 s (bands at 369 k-points) to 41 s (bands at 942 k-points) on 16 vCPUs, summing to 1.8 min.", "BoltzTraP2, band interpolation and Boltzmann transport, 4 runs (7 atoms, 5 bands): from 12 s (369 irreducible k-points) to 18 s (942 irreducible k-points) on 4 vCPUs (AMD EPYC), summing to 60 s.", "Together these used 35 vCPU-minutes."]}}